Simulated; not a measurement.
{"series": "ZrCp2* + H* → Zr(Cp)* + CpH* (CpH is cyclopentadiene, C5H6) (Cp is cyclopentadienyl, C5H5), on the clean faces of conductors", "what_changes": "the face", "about": "These values are gathered from the members' own records, and the series may have further members that aren't given here. A pair of members is compared in the methods that have both. The methods disagree on it if two put it in opposite orders, each by more than any stated margin, and it's otherwise too close to tell if one is within that margin. Signs are counted likewise. A percentage is null where the mean size is within the margin. Agreement between methods doesn't show that they're right.", "quantities": [{"quantity": "the reaction's energy, in eV", "methods_and_checks": ["Plane-wave PAW DFT. rev-vdW-DF2 made the structures and vibrations, from starts that learned potentials proposed, and r²SCAN+rVV10, optB88-vdW and RPBE are single points on those structures. optB88-vdW is close kin to rev-vdW-DF2, so their agreement shows little, and RPBE has no dispersion, so it binds large fragments too weakly. A star marks what is adsorbed. Each fragment is alone in its cell on a clean face, where a film that grows is crowded and rough. Energies are electronic, with no zero-point energy unless they say so. Against 9 binding energies of H, O and small molecules on Ru, Rh and Ir, derived from measurements, the mean absolute error was 0.33 eV (29% of the mean size) in rev-vdW-DF2, 0.49 (43%) in r²SCAN+rVV10, 0.33 (29%) in optB88-vdW and 0.29 (25%) in RPBE. In rev-vdW-DF2, all of them were too strong. RPBE's error is mostly that of NH₃ and two alkanes, which it binds too weakly or not at all. In rev-vdW-DF2, 7 differences between them of over 0.2 eV (0.61 on average) were 25% off, and 100% had the right sign. So rev-vdW-DF2 missed our pass mark (0.2 eV and 25%, with differences under 50% off and 85% right in sign). Trends between faces are barely tested. No measured case had a halogen, a precursor or a large ligand, or was on Mo or a compound. In all 26 whole reactions that were checked against tabulated enthalpies (of metal halides, carbonyls and RuO₄), all four methods put the way from the gaseous precursor to the film too far uphill, by a mean 1.6 to 1.9 eV a molecule (47% to 57% of the mean size). Their spread doesn't show this error, and how it's shared among the steps is unknown."], "members": [{"member": "D0₂₃-ZrAl₃(110)", "rev-vdW-DF2": -0.22, "r²SCAN+rVV10": -0.14, "optB88-vdW": -0.28, "RPBE": -0.59}, {"member": "ZrSi₂(021)", "rev-vdW-DF2": -0.17, "r²SCAN+rVV10": -0.2, "optB88-vdW": -0.09, "RPBE": -0.06}], "agreement": {"margin": 0.05, "all methods but RPBE": {"on_each_member's_sign": {"agree": 2, "disagree": 0}, "on_each_pair's_order": {"agree": 0, "disagree": 1}}, "all methods": {"on_each_member's_sign": {"agree": 2, "disagree": 0}, "on_each_pair's_order": {"agree": 0, "disagree": 1}}, "r²SCAN+rVV10 against rev-vdW-DF2": {"on_each_member's_sign": {"agree": 2, "disagree": 0}, "on_each_pair's_order": {"agree": 0, "disagree": 0, "too_close_to_tell": 1}, "mean_difference": 0.025, "mean_absolute_difference_as_percent_of_the_mean_size": 28.2, "mean_absolute_difference_in_changes_between_members_as_percent_of_their_mean_size": null}, "optB88-vdW against rev-vdW-DF2": {"on_each_member's_sign": {"agree": 2, "disagree": 0}, "on_each_pair's_order": {"agree": 0, "disagree": 0, "too_close_to_tell": 1}, "mean_difference": 0.01, "mean_absolute_difference_as_percent_of_the_mean_size": 35.9, "mean_absolute_difference_in_changes_between_members_as_percent_of_their_mean_size": null}, "RPBE against rev-vdW-DF2": {"on_each_member's_sign": {"agree": 2, "disagree": 0}, "on_each_pair's_order": {"agree": 0, "disagree": 0, "too_close_to_tell": 1}, "mean_difference": -0.13, "mean_absolute_difference_as_percent_of_the_mean_size": 123.1, "mean_absolute_difference_in_changes_between_members_as_percent_of_their_mean_size": null}}}, {"quantity": "the barrier, as the rise from the reactants to the highest of them, the top and the products, in eV", "methods_and_checks": ["Plane-wave PAW DFT. rev-vdW-DF2 made the structures and vibrations, from starts that learned potentials proposed, and r²SCAN+rVV10, optB88-vdW and RPBE are single points on those structures. optB88-vdW is close kin to rev-vdW-DF2, so their agreement shows little, and RPBE has no dispersion, so it binds large fragments too weakly. A star marks what is adsorbed. Each fragment is alone in its cell on a clean face, where a film that grows is crowded and rough. Energies are electronic, with no zero-point energy unless they say so. Against 15 barriers of small molecules on Ru, Rh, Ir and NiAl, derived from measurements (three are those of functionals that match molecular beams, one of them RPBE), the mean absolute error was 0.41 eV (46% of the mean size) in rev-vdW-DF2, 0.50 (55%) in r²SCAN+rVV10, 0.35 (39%) in optB88-vdW and 0.16 (18%) in RPBE. On average rev-vdW-DF2 put the 7 from the gas 0.56 eV (77%) too low, the 5 splittings on the surface 0.29 eV (31%) too low and the 3 recombinations 0.28 eV (22%) too high. In rev-vdW-DF2, 29 differences between them of over 0.2 eV (0.87 on average) were 58% off, and 86% had the right sign. So rev-vdW-DF2 missed our pass mark (0.2 eV and 25%, with differences under 50% off and 85% right in sign). RPBE met it. Trends between faces are barely tested. No measured case had a halogen, a precursor or a large ligand, or was on Mo or a silicide. In all 26 whole reactions that were checked against tabulated enthalpies (of metal halides, carbonyls and RuO₄), all four methods put the way from the gaseous precursor to the film too far uphill, by a mean 1.6 to 1.9 eV a molecule (47% to 57% of the mean size). Their spread doesn't show this error, and how it's shared among the steps is unknown."], "members": [{"member": "D0₂₃-ZrAl₃(110)", "note": "On the lowest proposed path DFT couldn't converge this step's saddle, so the barrier is only an estimate, which may be too high or too low. ", "optB88-vdW": 1.24, "RPBE": 0.99}, {"member": "ZrSi₂(021)", "note": "On the lowest proposed path DFT couldn't converge this step's saddle, so the barrier is only an estimate, which may be too high or too low. ", "r²SCAN+rVV10": 2.04, "optB88-vdW": 1.84, "RPBE": 1.85}]}]}